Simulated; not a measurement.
{"formula": "C11H19NO5", "space_group": "P2_1", "property": "Bader charges", "method": {"name": "r²SCAN+rVV10, with Bader's analysis of the density", "program": "our DFT code", "known_error": "In our tests on over 100 crystals, our DFT code's and VASP's mean charges of an element differed by 0.01 e in the median, and by about 0.3 e at most, in perchlorates, where our DFT code's match a calculation with all the electrons."}, "notes": ["Sites are numbered by element in the order of the structure's list, and are given only where an element's atoms differ by 0.05 e or more.", "A Bader charge is not an oxidation state: in a salt it's usually smaller, and in an alloy it also counts how the atoms share the space.", "Our own script averages the atoms' charges, and gives any maximum of the density on a bond between two like atoms of a non-metal or metalloid to those atoms.", "The remaining notes are on the crystal's structure and ground state.", "In a crystal of molecules, the gap in r²SCAN+rVV10 was typically 35 to 45% narrower than by G₀W₀ in our tests."], "structure": {"cell": {"a": 6.3, "b": 9.348, "c": 10.006, "beta": 90.84}, "sites": [["C", "2a", 0.0415, 0, 0.4476], ["C", "2a", 0.1291, 0.4182, 0.2761], ["C", "2a", 0.1366, 0.353, 0.0385], ["C", "2a", 0.1881, 0.4768, 0.5128], ["C", "2a", 0.2754, 0.2461, 0.9654], ["C", "2a", 0.2988, 0.6163, 0.4801], ["C", "2a", 0.3075, 0.3953, 0.6212], ["C", "2a", 0.323, 0.133, 0.0718], ["C", "2a", 0.3666, 0.2264, 0.1943], ["C", "2a", 0.3882, 0.7383, 0.1404], ["C", "2a", 0.4058, 0.7822, 0.8011], ["H", "2a", 0.0312, 0.8245, 0.9693], ["H", "2a", 0.0398, 0.054, 0.3506], ["H", "2a", 0.1275, 0.0661, 0.5196], ["H", "2a", 0.1228, 0.8976, 0.4375], ["H", "2a", 0.1605, 0.4613, 0.0008], ["H", "2a", 0.1805, 0.069, 0.0882], ["H", "2a", 0.1977, 0.2024, 0.8757], ["H", "2a", 0.2196, 0.6695, 0.3964], ["H", "2a", 0.2298, 0.293, 0.6408], ["H", "2a", 0.2393, 0.9503, 0.7671], ["H", "2a", 0.2929, 0.6866, 0.5669], ["H", "2a", 0.2759, 0.8128, 0.1847], ["H", "2a", 0.311, 0.4579, 0.7132], ["H", "2a", 0.3007, 0.6646, 0.0747], ["H", "2a", 0.3435, 0.1689, 0.2881], ["H", "2a", 0.4644, 0.5968, 0.455], ["H", "2a", 0.4701, 0.3744, 0.5905], ["H", "2a", 0.4531, 0.0614, 0.0484], ["H", "2a", 0.4668, 0.6766, 0.2195], ["O", "2a", 0.0041, 0.0139, 0.7446], ["O", "2a", 0.2047, 0.38, 0.3963], ["O", "2a", 0.2541, 0.703, 0.8149], ["O", "2a", 0.3919, 0.9201, 0.7735], ["O", "2a", 0.4635, 0.3215, 0.931], ["N", "2a", 0.2098, 0.3394, 0.1778]], "relaxed_in": "r²SCAN+rVV10", "starting_structure": "a measured one from the Crystallography Open Database"}, "values": {"mean_charges_e": {"C": 0.54, "H": 0.07, "O": -1.21, "N": -1.26}, "charges_of_unlike_sites_e": {"C1": -0.02, "C2": 2.17, "C3": 0.33, "C4": 0.45, "C5": 0.51, "C6": -0.03, "C7": -0.02, "C8": 0.0, "C9": 0.37, "C10": 0.48, "C11": 1.69, "H1": 0.07, "H2": 0.03, "H3": 0.04, "H4": 0.01, "H5": 0.06, "H6": 0.02, "H7": 0.06, "H8": 0.03, "H9": 0.01, "H10": 0.65, "H11": 0.03, "H12": 0.02, "H13": 0.06, "H14": 0.03, "H15": 0.08, "H16": 0.02, "H17": 0.01, "H18": 0.09, "H19": 0.04, "O1": -1.28, "O2": -1.15, "O3": -1.25, "O4": -1.23, "O5": -1.12}, "mean_basin_volumes_Å3": {"C": 7.4, "H": 6.4, "O": 15.6, "N": 10.3}}, "ground_state": {"method": "r²SCAN+rVV10", "program": "our DFT code", "energy_above_hull_meV_per_atom": 145, "magnetic_order": "none"}, "run_times": {"this_property": ["Our DFT code, r²SCAN+rVV10 single point with Bader charges (72 atoms, 72 k-points): 29 s on 16 vCPUs (AMD EPYC)."]}}